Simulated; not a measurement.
{"formula": "La3BeTiS7", "space_group": "P6_3", "property": "effective masses", "method": {"name": "r²SCAN without spin–orbit coupling or phonons, as the bare bands' conductivity masses, averaged over each edge's carriers at 300 K", "program": "The DFT code and BoltzTraP2 26.3.1", "known_error": "We have no test on magnets or on bands as narrow as its electrons', whose masses depend strongly on the functional, and whose real carriers often hop as small polarons."}, "notes": ["A carrier's mass is the harmonic mean over directions.", "The distance to the next band is the least at one k-point, among the states within 0.1 eV of the edge.", "The masses are averaged over magnetic domains.", "Spin–orbit coupling splits a degenerate valence top, and can make the holes' density-of-states mass lighter.", "The moments are held in their order, which a real crystal may have lost at 300 K. Another order, even of nearly the same energy, can halve or double a heavy mass.", "The remaining notes are on the crystal's structure and ground state.", "r²SCAN can choose the wrong magnetic order, or give one to a crystal that really has none."], "caution": "Some of these results are doubtful; see the notes after them.", "structure": {"cell": {"a": 10.312, "c": 5.852}, "sites": [["La", "6c", 0.1368, 0.3916, 0], ["Be", "2b", "1/3", "2/3", 0.4119], ["Ti", "2a", 0, 0, 0.2741], ["S", "2b", "1/3", "2/3", 0.7673], ["S", "6c", 0.0771, 0.2232, 0.527], ["S", "6c", 0.115, 0.597, 0.2834]], "relaxed_in": "r²SCAN", "starting_structure": "a calculated one from the Materials Project"}, "values": {"electron_mass_mₑ": 6.7, "electron_masses_by_direction_mₑ": {"in the ab plane": 44, "along c": 2.5}, "electron_density_of_states_mass_mₑ": 8.7, "effective_density_of_conduction_states_at_300_K_per_cm3": 6.4e+20, "distance_to_the_next_conduction_band_of_its_spin_eV": 0.0, "hole_mass_mₑ": 1.7, "hole_masses_by_direction_mₑ": {"in the ab plane": 32, "along c": 0.57}, "hole_density_of_states_mass_mₑ": 4.5, "effective_density_of_valence_states_at_300_K_per_cm3": 2.4e+20, "distance_to_the_next_valence_band_of_its_spin_eV": 0.0}, "ground_state": {"method": "r²SCAN", "program": "dft", "energy_above_hull_meV_per_atom": 33, "magnetic_order": "antiferromagnetic", "kind_of_order_is_decided_in_this_method": false}, "notes_on_the_results": {"notes": ["Two bands of one spin meet at the valence top.", "HSE06 puts a band edge in another valley, so the masses may differ from these.", "The gap of these bands, 0.25 eV, is well under HSE06's, 1.63, but HSE06 can overstate the gaps of such compounds, so either may be the nearer.", "The real crystal may be a metal, without these band edges.", "The magnetic cell is twice as large as the crystal's primitive cell. That folds the bands, so the next band can be the same one, brought from another wavevector.", "The remaining notes are on the crystal's structure and ground state.", "The magnetic order is undecided, since the states that were compared may fill their orbitals differently.", "In its magnetic order, a distortion shifts atoms by up to 0.01 Å, which is averaged out in the structure that is given.", "Calculated moments can open a gap as narrow as this crystal's in one that is really a metal, as r²SCAN's do in TaSe₂, though a real gap may also be wider."]}, "run_times": {"this_property": ["r²SCAN single point with band energies, 8 runs (48 atoms, 48 k-points, spin-polarised): from 87 s (bands at 2 k-points) to 15 min (bands at 160 k-points) on 16 vCPUs (AMD EPYC), summing to 78 min.", "BoltzTraP2, band interpolation and Boltzmann transport (48 atoms, 20 bands, 362 irreducible k-points): 4 s on 4 vCPUs (Intel Xeon).", "Together these used 21 vCPU-hours."]}}